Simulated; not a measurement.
{"material": "amorphous SiO₂/largely crystalline HfO₂ with an oxide layer of 75% Li and 25% Sc", "family": "dipole layers between amorphous silica and largely crystalline hafnia", "design": {"dopant": "Li", "codopant": "Sc", "share": 25}, "added_cations_1e14_per_cm2": {"Li": 5.44, "Sc": 1.81}, "method": "Learned potentials made this structure. NEP89 quenched the two films, and PET-MAD relaxed them, and then, with every mass set to 25 u, melted the middle of the stack at 5000 K, held it at 3200 K for 4.5 ps, cooled it to 1400 K in 9 ps and then to 100 K, and relaxed it. r²SCAN at 500 eV (PAW, Γ point, dipole correction) then relaxed it for up to 12 steps, towards 0.12 eV/Å. Atoms tagged 0 stayed where the potentials put them, and those tagged 2 moved as one body. The undoped stacks' and crystalline oxides' values were calculated beforehand in the DFT code, with the same PAW files. A threshold shift is the vacuum step of a blank, which is the same stack with a layer of HfO₂, less this stack's.", "check_against_measurements": "This method missed its check: for six elements, differences between mean shifts were 0.32 V off, where 0.25 was allowed and predicting no change gives 0.44. That supports a large change's direction, and not its size. The other quantities are unchecked. No measured shift was compared for Li. Measured with Sc alone, in other stacks: −0.05 V for a whole film of its oxide, with fixed charge taken out (Adachi et al., ECS Transactions 11(4), 157, 2007).", "limits": "There is no silicon channel, gate metal or fixed charge, and the layer was put at the interface by hand. The potentials have no explicit long-range electrostatics. PET-MAD's energies favour large dipoles more than r²SCAN's do, so it probably exaggerates differences between layers. The slab's free faces can set its gap. The melt's height is fixed by an assumed volume for each oxide, which the added thickness mostly repeats.", "note": "This is one small glass. Its step scatters from glass to glass by 0.6 to 1.2 V, depending on the layer, so only the mean of many is a prediction. A state's shares are as the DFT code divides it among the atoms, and another division would give other shares.", "zero_of_the_shifts": "The blank only adds HfO₂ to HfO₂, which should shift nothing, yet its vacuum step lies 0.26 ± 0.05 V from that of the stack with no layer, for an unknown cause. So the zero of these shifts is unsure by about that much, and those from the blank were mostly more negative than the measured ones.", "threshold_shift_of_all_cells_V": {"mean": -0.676, "standard_error": 0.066, "cells": 127, "mean_from_the_stack_with_no_layer": -0.414}, "r2SCAN": {"vacuum_step_hafnia_less_silica_eV": -1.24, "slab_gap_eV": 4.322, "highest_filled_state_shares": {"O": 0.95, "Si": 0.0, "Hf": 0.03, "Sc": 0.0, "Li": 0.01}, "lowest_empty_state_shares": {"O": 0.39, "Si": 0.0, "Hf": 0.61, "Sc": 0.0, "Li": 0.0}, "threshold_shift_V": -0.537, "largest_force_left_eV_per_angstrom": 0.105, "dopants": {"Li": {"effective_coordination_number": 3.04, "oxygen_bond_angstrom": 1.971, "share_of_its_oxygens_on_Si": 0.68, "share_of_its_oxygens_on_Hf": 0.84}, "Sc": {"effective_coordination_number": 4.64, "oxygen_bond_angstrom": 2.065, "share_of_its_oxygens_on_Si": 0.5, "share_of_its_oxygens_on_Hf": 0.7}}, "Si_O_Si_bridges": 36, "oxygens_on_one_Si": 24, "O_O_bonds": 0}, "structure_from_the_learned_potentials": {"cell_angstrom": [10.5, 10.5, 28.0], "elements": "O O Si O Si Si Si O O O O Si O O O O O O O Si O Si O Si O Si Si O O Si O Si O O O O O Si O O Si O Si Si O O Si O O O O Si Si O O O Si O Si O O O O O O O O Si O Si Si O O O O O Hf O O Hf Hf Hf O O Hf O O O O O Hf O O Hf Hf Hf Hf O O O O O Hf O Hf O O O Hf O O O O O O O Hf Hf Hf Hf Hf O Hf Hf O O O O O O Hf O O Hf O O O Hf O O Hf O O O O Sc O Li O Li Sc O Li Li Li O Li O", "tags": "10101110010010010110101010010010010000111011101000000100111001110110001011212111111121122221121212111121122121122222111111212111111121111221111111111111111111", "positions_angstrom": [[3.654, 1.653, 10.019], [4.858, 1.587, 7.573], [4.828, 6.636, 9.438], [4.294, 5.002, 6.652], [0.688, 2.549, 11.579], [3.012, 0.731, 11.189], [6.657, 7.772, 15.528], [9.667, 4.363, 6.056], [8.791, 8.791, 8.199], [1.408, 1.041, 11.32], [9.619, 6.216, 7.719], [8.195, 3.984, 6.677], [4.12, 5.529, 10.348], [8.882, 0.385, 5.105], [7.023, 5.058, 6.321], [10.243, 2.896, 10.267], [2.601, 3.229, 5.84], [7.925, 8.731, 11.259], [7.644, 3.19, 10.9], [2.325, 1.642, 5.941], [5.345, 6.783, 15.778], [7.65, 1.052, 5.951], [3.0, 5.262, 14.169], [9.894, 7.629, 8.456], [3.458, 9.75, 10.547], [5.708, 5.776, 6.908], [1.197, 8.036, 6.18], [5.377, 6.754, 13.109], [0.794, 8.129, 7.777], [0.125, 5.529, 6.626], [5.444, 7.84, 10.294], [8.999, 10.402, 8.205], [2.305, 1.253, 7.544], [4.658, 4.106, 12.655], [0.942, 1.291, 5.198], [7.701, 0.554, 7.503], [5.988, 5.991, 8.496], [3.509, 1.893, 8.451], [5.146, 9.201, 12.346], [6.953, 5.66, 18.355], [4.278, 7.93, 13.079], [0.524, 9.231, 5.327], [5.058, 9.328, 10.715], [2.405, 0.716, 16.09], [2.015, 3.427, 11.949], [8.339, 3.732, 8.274], [1.774, 5.263, 15.241], [3.242, 3.494, 8.46], [4.696, 9.592, 7.017], [5.389, 7.23, 6.247], [7.774, 2.646, 5.898], [4.857, 0.524, 6.315], [4.173, 8.086, 6.924], [9.17, 5.229, 10.262], [3.883, 7.493, 8.418], [3.593, 0.827, 5.332], [8.814, 3.698, 9.891], [6.265, 1.668, 14.194], [10.086, 6.26, 11.089], [1.544, 5.079, 7.286], [6.196, 0.616, 5.417], [7.783, 0.578, 12.197], [3.801, 0.964, 12.579], [3.046, 7.39, 12.197], [0.556, 6.672, 5.559], [8.854, 0.315, 9.765], [1.133, 5.868, 11.306], [10.387, 0.167, 5.685], [2.803, 8.039, 6.064], [2.924, 4.26, 7.055], [7.724, 10.263, 10.829], [10.269, 0.291, 7.295], [6.996, 1.09, 16.86], [8.529, 1.18, 20.088], [6.101, 4.513, 21.072], [1.89, 6.528, 16.226], [1.826, 6.26, 22.048], [5.016, 6.229, 19.707], [8.922, 1.713, 14.946], [1.692, 6.614, 18.273], [5.086, 5.811, 17.557], [8.269, 8.181, 13.143], [9.573, 10.038, 17.007], [8.485, 7.826, 19.998], [9.511, 1.011, 21.826], [7.663, 2.967, 18.443], [1.711, 9.768, 16.014], [6.099, 1.013, 21.079], [8.297, 2.761, 22.173], [3.156, 8.011, 22.01], [6.989, 6.266, 20.453], [7.661, 6.827, 14.653], [0.324, 5.042, 14.523], [1.826, 9.757, 22.052], [4.056, 8.086, 20.116], [6.989, 2.762, 20.454], [1.698, 3.171, 18.102], [8.295, 6.255, 22.169], [7.136, 8.231, 16.972], [9.267, 6.448, 17.195], [0.487, 8.057, 18.558], [9.707, 9.14, 13.931], [9.513, 4.512, 21.813], [2.54, 1.409, 17.566], [10.41, 3.078, 15.051], [3.152, 1.009, 21.999], [0.074, 2.753, 21.11], [3.877, 0.806, 15.427], [6.989, 9.763, 20.457], [8.557, 4.65, 20.092], [2.556, 6.325, 20.18], [8.294, 9.757, 22.179], [0.074, 6.259, 21.113], [0.073, 9.757, 21.122], [6.098, 8.013, 21.08], [0.786, 4.506, 22.886], [4.112, 4.44, 20.24], [4.1, 0.953, 20.215], [7.063, 2.731, 15.747], [8.974, 4.655, 18.051], [5.059, 0.081, 14.031], [7.228, 4.004, 13.902], [9.511, 8.011, 21.822], [9.061, 8.273, 17.994], [3.154, 4.513, 21.998], [3.881, 8.761, 14.386], [2.538, 2.768, 20.076], [2.756, 9.783, 20.228], [1.239, 1.513, 15.147], [1.736, 3.853, 16.136], [5.584, 5.068, 14.164], [5.127, 9.81, 19.423], [0.786, 1.011, 22.895], [8.651, 1.137, 18.007], [6.571, 9.098, 14.545], [3.639, 7.485, 18.09], [10.313, 2.445, 17.706], [1.825, 2.758, 22.046], [0.785, 8.006, 22.893], [7.79, 9.862, 18.695], [2.955, 5.266, 12.02], [3.466, 4.635, 18.223], [8.785, 3.974, 16.113], [5.029, 2.708, 19.638], [5.602, 4.21, 16.105], [10.362, 10.369, 15.241], [6.17, 10.377, 10.206], [6.313, 9.909, 17.491], [9.346, 6.686, 12.436], [1.811, 7.788, 10.795], [8.002, 2.377, 12.835], [10.257, 7.537, 10.033], [9.142, 5.834, 15.276], [5.724, 3.844, 11.052], [2.807, 8.248, 15.85], [10.176, 2.665, 12.888], [3.46, 2.712, 13.201], [0.569, 4.874, 18.511]]}, "structure_after_r2SCAN": {"cell_angstrom": [10.5, 10.5, 28.0], "elements": "O O Si O Si Si Si O O O O Si O O O O O O O Si O Si O Si O Si Si O O Si O Si O O O O O Si O O Si O Si Si O O Si O O O O Si Si O O O Si O Si O O O O O O O O Si O Si Si O O O O O Hf O O Hf Hf Hf O O Hf O O O O O Hf O O Hf Hf Hf Hf O O O O O Hf O Hf O O O Hf O O O O O O O Hf Hf Hf Hf Hf O Hf Hf O O O O O O Hf O O Hf O O O Hf O O Hf O O O O Sc O Li O Li Sc O Li Li Li O Li O", "tags": "10101110010010010110101010010010010000111011101000000100111001110110001011212111111121122221121212111121122121122222111111212111111121111221111111111111111111", "positions_angstrom": [[3.664, 1.642, 10.01], [4.858, 1.587, 7.573], [4.846, 6.658, 9.434], [4.294, 5.002, 6.652], [0.733, 2.568, 11.542], [3.027, 0.726, 11.18], [6.725, 7.806, 15.485], [9.667, 4.363, 6.056], [8.791, 8.791, 8.199], [1.428, 1.048, 11.314], [9.619, 6.216, 7.719], [8.195, 3.984, 6.677], [4.163, 5.544, 10.348], [8.882, 0.385, 5.105], [7.023, 5.058, 6.321], [10.296, 2.908, 10.224], [2.601, 3.229, 5.84], [7.956, 8.744, 11.205], [7.695, 3.189, 10.889], [2.325, 1.642, 5.941], [5.411, 6.823, 15.726], [7.65, 1.052, 5.951], [3.07, 5.302, 14.135], [9.894, 7.629, 8.456], [3.473, 9.745, 10.543], [5.708, 5.776, 6.908], [1.197, 8.036, 6.18], [5.452, 6.787, 13.066], [0.794, 8.129, 7.777], [0.125, 5.529, 6.626], [5.48, 7.87, 10.259], [8.999, 10.402, 8.205], [2.305, 1.253, 7.544], [4.719, 4.132, 12.63], [0.942, 1.291, 5.198], [7.701, 0.554, 7.503], [5.988, 5.991, 8.496], [3.509, 1.893, 8.451], [5.2, 9.224, 12.314], [7.041, 5.706, 18.294], [4.342, 7.955, 13.057], [0.524, 9.231, 5.327], [5.083, 9.351, 10.688], [2.468, 0.755, 16.033], [2.061, 3.447, 11.902], [8.339, 3.732, 8.274], [1.838, 5.302, 15.193], [3.242, 3.494, 8.46], [4.696, 9.592, 7.017], [5.389, 7.23, 6.247], [7.774, 2.646, 5.898], [4.857, 0.524, 6.315], [4.173, 8.086, 6.924], [9.208, 5.227, 10.267], [3.883, 7.493, 8.418], [3.593, 0.827, 5.332], [8.854, 3.7, 9.876], [6.313, 1.71, 14.172], [10.118, 6.272, 11.083], [1.544, 5.079, 7.286], [6.196, 0.616, 5.417], [7.773, 0.571, 12.188], [3.829, 0.97, 12.557], [3.105, 7.413, 12.183], [0.556, 6.672, 5.559], [8.876, 0.339, 9.758], [1.173, 5.907, 11.297], [10.387, 0.167, 5.685], [2.803, 8.039, 6.064], [2.924, 4.26, 7.055], [7.734, 10.279, 10.804], [10.269, 0.291, 7.295], [7.099, 1.112, 16.801], [8.609, 1.229, 20.02], [6.176, 4.564, 21.001], [1.941, 6.568, 16.175], [1.901, 6.31, 21.978], [5.096, 6.286, 19.641], [8.987, 1.75, 14.898], [1.761, 6.655, 18.22], [5.165, 5.857, 17.502], [8.313, 8.229, 13.094], [9.654, 10.066, 16.938], [8.561, 7.865, 19.926], [9.586, 1.062, 21.755], [7.736, 3.004, 18.37], [1.77, 9.81, 15.953], [6.174, 1.064, 21.008], [8.372, 2.811, 22.102], [3.231, 8.062, 21.939], [7.064, 6.316, 20.382], [7.732, 6.867, 14.613], [0.398, 5.07, 14.46], [1.902, 9.808, 21.981], [4.133, 8.14, 20.05], [7.065, 2.813, 20.383], [1.785, 3.215, 18.045], [8.37, 6.306, 22.098], [7.205, 8.25, 16.936], [9.367, 6.494, 17.128], [0.569, 8.103, 18.54], [9.76, 9.188, 13.849], [9.588, 4.562, 21.743], [2.603, 1.447, 17.508], [10.472, 3.118, 15.003], [3.227, 1.06, 21.929], [0.15, 2.804, 21.039], [3.947, 0.84, 15.382], [7.065, 9.814, 20.386], [8.629, 4.685, 20.023], [2.636, 6.371, 20.118], [8.37, 9.808, 22.108], [0.149, 6.309, 21.042], [0.148, 9.808, 21.051], [6.174, 8.064, 21.01], [0.862, 4.557, 22.815], [4.194, 4.495, 20.18], [4.175, 1.007, 20.144], [7.122, 2.775, 15.718], [9.06, 4.703, 17.987], [5.124, 0.116, 13.986], [7.292, 4.025, 13.865], [9.587, 8.062, 21.751], [9.152, 8.314, 17.937], [3.229, 4.564, 21.927], [3.954, 8.79, 14.364], [2.62, 2.814, 20.016], [2.827, 9.835, 20.166], [1.308, 1.563, 15.099], [1.803, 3.9, 16.087], [5.653, 5.098, 14.125], [5.207, 9.862, 19.348], [0.861, 1.062, 22.824], [8.747, 1.171, 17.939], [6.638, 9.132, 14.507], [3.704, 7.532, 18.028], [10.394, 2.492, 17.634], [1.9, 2.809, 21.976], [0.86, 8.056, 22.823], [7.885, 9.906, 18.637], [2.993, 5.297, 12.005], [3.54, 4.68, 18.164], [8.85, 4.025, 16.061], [5.109, 2.761, 19.574], [5.662, 4.255, 16.063], [10.427, 10.408, 15.164], [6.188, 10.403, 10.17], [6.407, 9.948, 17.432], [9.38, 6.712, 12.426], [1.824, 7.844, 10.831], [8.046, 2.383, 12.818], [10.272, 7.543, 10.024], [9.216, 5.869, 15.219], [5.794, 3.921, 11.017], [2.876, 8.293, 15.831], [10.224, 2.684, 12.844], [3.523, 2.734, 13.137], [0.647, 4.908, 18.469]]}, "run_times": ["melt and quench of 2 cells with the learned potential PET-MAD, 64 runs (158 atoms): 2,094 to 6,253 s each on 4 vCPUs (AMD EPYC, Intel Xeon).", "r²SCAN relaxation, 127 runs (158 atoms): 86 to 1,004 s each on 16 vCPUs (AMD EPYC, Intel Xeon).", "HSE06 single point, 4 runs (158 atoms): 359 to 595 s each on 16 vCPUs (AMD EPYC, Intel Xeon)."]}